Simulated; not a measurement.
{"formula": "BiAlTeO6", "space_group": "P312", "property": "band gap", "method": {"name": "HSE06, without phonons or spin–orbit coupling, but for the values that name the coupling", "program": "dft", "known_error": "In our tests on 56 compounds of Tl, Pb or Bi, HSE06 without spin–orbit coupling missed the measured gap by 0.5 eV on average, and was usually too wide."}, "notes": ["HSE06's band edges were sought on its k-mesh, at points where the ground state's bands lie at or near their edges, and where its own levels pointed to a narrower gap. So a place that symmetry doesn't fix is usually taken from those bands, and is only rough.", "The change that spin–orbit coupling makes to the gap is from HSE06 made self-consistent with it.", "In our tests on 16 gaps under 4 eV, HSE06 with the coupling was 0.2 eV narrower than measured on average, and it can be 1 eV narrower in an ionic crystal.", "Coordinates of k are in the reciprocal axes of the conventional cell."], "structure": {"cell": {"a": 5.078, "c": 5.019}, "sites": [["Bi", "1a", 0, 0, 0], ["Al", "1d", "1/3", "2/3", 0.5], ["Te", "1f", "2/3", "1/3", 0.5], ["O", "6l", 0.0024, 0.3749, 0.2893]], "relaxed_in": "r²SCAN", "starting_structure": "a calculated one from the Open Quantum Materials Database"}, "values": {"band_gap_eV": 3.88, "gap_type": "indirect", "valence_top_at": "near k = (0.34, 0.33, 0.17)", "conduction_bottom_at": "A", "least_direct_gap_eV": 4.01, "least_direct_gap_at": "near k = (0.34, 0.33, 0.21)", "band_gap_with_spin_orbit_eV": 3.19, "least_direct_gap_with_spin_orbit_eV": 3.23}, "ground_state": {"method": "r²SCAN", "program": "dft", "energy_above_hull_meV_per_atom": 0, "band_gap_eV": 3.11, "band_gap_with_spin_orbit_eV": 2.51, "magnetic_order": "none"}, "run_times": {"this_property": ["HSE06 single point with band energies, 2 runs (9 atoms, 4×4×4 k-mesh, bands at 3 k-points): 13 to 16 s each on 16 vCPUs (AMD EPYC).", "HSE06+SOC single point with band energies (9 atoms, 4×4×4 k-mesh, bands at 3 k-points): 1.7 min on 16 vCPUs (AMD EPYC).", "Together these used 35 vCPU-minutes."]}}